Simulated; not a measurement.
{"formula": "LaAl(BO3)2", "space_group": "R-3", "property": "dielectric response", "method": {"name": "r²SCAN perturbation theory, at 0 K", "program": "dft", "known_error": "In our tests against measurements, in r²SCAN, electronic permittivities of main-group and closed-shell compounds were typically 4% too high (65 crystals), and static ones under 20 were 4% off (85, mostly measured at room temperature)."}, "notes": ["The indices and the reflectance, at normal incidence, hold well below the gap and above the vibrations, and the polarisability is by Clausius and Mossotti's relation. A single permittivity is a mean over directions, and the single index and the reflectance follow from the mean electronic permittivity. The principal indices are listed lowest first, and the birefringence is their spread.", "Tensors have x along a and y in the plane of a and b, and a Born tensor is that of the atom at its site's listed position, with a row for each direction of the field.", "The listed frequencies are harmonic, at Γ and transverse, with each degenerate set given once. Stability away from Γ wasn't calculated.", "The remaining notes are on the crystal's structure and ground state.", "The gap in r²SCAN is typically 20 to 30% too narrow, by our tests."], "values": {"static_permittivity": 15.0, "electronic_permittivity": 3.26, "ionic_permittivity": 11.7, "refractive_index": 1.81, "principal_refractive_indices": [1.754, 1.833, 1.833], "birefringence": 0.079, "reflectance_below_the_gap": 0.083, "electronic_polarisability_Å3_per_formula_unit": 10.8, "static_permittivity_tensor": [[16.1, 0, 0], [0, 16.1, 0], [0, 0, 12.7]], "electronic_permittivity_tensor": [[3.36, 0, 0], [0, 3.36, 0], [0, 0, 3.08]], "born_charges_e": [{"site": "La", "mean": 4.16, "tensor": [[4.16, 0.16, 0], [-0.16, 4.16, 0], [0, 0, 4.16]]}, {"site": "Al", "mean": 3.29, "tensor": [[3.27, -0.03, 0], [0.03, 3.27, 0], [0, 0, 3.33]]}, {"site": "B", "mean": 2.11, "tensor": [[2.75, -0.21, 0], [0.21, 2.75, 0], [0, 0, 0.81]]}, {"site": "O", "mean": -1.94, "tensor": [[-2.01, -0.3, -0.27], [-0.4, -2.3, 0.29], [-0.28, 0.21, -1.52]]}], "infrared_active_frequencies_cm-1": [109, 133, 298, 332, 445, 448, 655, 742, 983, 1261], "permittivity_that_each_adds": [6.35, 2.43, 0.04, 0.24, 1.6, 0.36, 0.06, 0.18, 0.0, 0.47], "other_optical_frequencies_cm-1": [199, 269, 371, 451, 647, 768, 984, 1265], "highest_polar_longitudinal_frequency_cm-1": 1401}, "structure": {"cell": {"a": 4.804, "c": 15.83}, "sites": [["La", "3a", 0, 0, 0], ["Al", "3b", 0, 0, 0.5], ["B", "6c", 0, 0, 0.2341], ["O", "18f", 0.0205, 0.4199, 0.9046]], "relaxed_in": "r²SCAN", "starting_structure": "a calculated one from the Alexandria database"}, "ground_state": {"method": "r²SCAN", "program": "dft", "energy_above_hull_meV_per_atom": 10, "magnetic_order": "none"}, "notes_on_the_results": {"notes": ["Of the 11.7 that the ions add to the mean permittivity, 6.35 comes from the vibration at 109 cm⁻¹ (kinetic energy 47% La and 41% O), 2.43 from that at 133 cm⁻¹ (57% O and 38% La) and 1.60 from that at 445 cm⁻¹ (73% Al and 26% O). The polar vibrations' mean frequency, weighted by what each adds and taken over inverse squares, is 131 cm⁻¹.", "The lowest optical vibration's kinetic energy is 47% La and 41% O, and the highest one's 75% B and 25% O.", "The structure's symmetry forbids piezoelectricity."]}, "run_times": {"this_property": ["r²SCAN DFPT Γ-point phonons, permittivity and Born charges with their ground state (10 atoms, 98 k-points, further k-points of its own for the field's response): 11 s on 16 vCPUs (AMD EPYC)."]}}